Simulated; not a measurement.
{"formula": "Y3CuSnS7", "space_group": "P6_3", "property": "phonon spectrum", "method": {"name": "harmonic phonons by finite displacements in r²SCAN", "program": "The DFT code for the forces and phonopy 4.13 for the interpolation, with our own scripts for the force constants and sums", "known_error": "In our tests of r²SCAN on insulators without moments, the highest optical frequency at Γ, without any longitudinal shift, was typically 1.3% from the measured one (91 crystals) and the entropy at 298 K 1.2% (62), with nine in ten within about 6 and 4%, but one soft polar mode was 30% too low."}, "notes": ["The force constants are from frozen waves at 4 distinct wavevectors, on a superlattice that is at least 12 Å across.", "The LO–TO splitting is from Born charges and ε∞ found by perturbation theory with r²SCAN.", "The optical frequencies at Γ are without the shift of the longitudinal modes.", "The sums over the modes are given whether or not the crystal survives to each temperature, and leave out anharmonicity and thermal expansion.", "An instability between the calculated wavevectors could be missed, as could a weak one to a uniform strain.", "The Debye temperature is that of a Debye spectrum with the same mean frequency, and can lie far from the usual one, which rests on the sound waves.", "The dispersion's lines are in the reciprocal axes of the conventional cell, and run from Γ up to the wave that doubles the primitive cell. A point with * is interpolated, which is least sure for the lowest branches, and can make a real mode imaginary. At ζ = 0 the longitudinal modes have their shift for that direction.", "The values leave out spin–orbit coupling.", "The remaining notes are on the crystal's structure and ground state.", "r²SCAN puts Cu's and Ag's filled d levels too high, so such a compound's gap is typically 0.6 to 1.1 eV too narrow, and can close."], "structure": {"cell": {"a": 9.736, "c": 6.259}, "sites": [["Y", "6c", 0.1526, 0.3602, 0], ["Cu", "2a", 0, 0, 0.3847], ["Sn", "2b", "1/3", "2/3", 0.5648], ["S", "2b", "1/3", "2/3", 0.184], ["S", "6c", 0.0831, 0.5612, 0.7449], ["S", "6c", 0.1161, 0.2607, 0.4173]], "relaxed_in": "r²SCAN", "starting_structure": "a calculated one from the Materials Project"}, "values": {"has_imaginary_modes": false, "highest_frequency_cm-1": 397, "optical_frequencies_at_gamma_cm-1": [45, 58, 74, 76, 76, 84, 84, 87, 87, 93, 96, 98, 98, 104, 104, 115, 115, 119, 119, 123, 123, 127, 138, 138, 156, 163, 176, 183, 186, 193, 193, 193, 193, 206, 206, 206, 210, 210, 213, 217, 217, 217, 231, 231, 232, 232, 235, 235, 244, 247, 266, 268, 268, 281, 281, 317, 325, 330, 330, 331, 331, 348, 354, 361, 361, 369, 369, 385, 388], "highest_longitudinal_frequency_at_gamma_cm-1": 397, "frequencies_at_zone_boundary_cm-1": {"M": [43, 48, 50, 52, 58, 70, 74, 77, 78, 80, 85, 88, 89, 91, 94, 104, 108, 112, 112, 116, 120, 120, 123, 133, 134, 135, 146, 156, 160, 161, 178, 182, 188, 190, 191, 196, 201, 205, 205, 210, 212, 214, 218, 221, 224, 228, 229, 232, 232, 236, 242, 244, 262, 271, 276, 279, 282, 299, 319, 326, 328, 330, 331, 333, 350, 352, 360, 368, 369, 373, 386, 387], "L": [46, 46, 54, 54, 67, 67, 72, 72, 77, 77, 83, 83, 88, 88, 94, 94, 102, 102, 113, 113, 118, 118, 126, 126, 134, 134, 144, 144, 169, 169, 178, 178, 186, 186, 188, 188, 205, 205, 207, 207, 211, 211, 223, 223, 230, 230, 234, 234, 242, 242, 247, 247, 268, 268, 275, 275, 290, 290, 323, 323, 329, 329, 331, 331, 357, 357, 363, 363, 365, 365, 385, 385], "A": [49, 49, 58, 58, 63, 63, 66, 66, 70, 70, 75, 75, 89, 89, 95, 95, 97, 97, 117, 117, 118, 118, 119, 119, 138, 138, 139, 139, 166, 166, 183, 183, 186, 186, 188, 188, 209, 209, 210, 210, 216, 216, 217, 217, 233, 233, 236, 236, 243, 243, 248, 248, 270, 270, 273, 273, 286, 286, 322, 322, 330, 330, 330, 330, 358, 358, 363, 363, 364, 364, 386, 386]}, "dispersion_cm-1": {"(ζ, 0, 0)": {"ζ = 0": [0, 0, 0, 45, 58, 74, 77, 77, 84, 84, 87, 87, 93, 96, 98, 99, 104, 104, 115, 119, 119, 120, 123, 123, 127, 138, 140, 155, 163, 176, 183, 186, 193, 193, 193, 195, 206, 206, 210, 210, 211, 213, 217, 217, 222, 231, 232, 232, 235, 235, 244, 247, 266, 268, 268, 270, 281, 306, 317, 325, 330, 330, 331, 333, 348, 354, 361, 369, 369, 371, 385, 388], "ζ = 1/4*": [26, 28, 45, 51, 58, 70, 74, 76, 78, 81, 84, 88, 92, 95, 96, 102, 107, 108, 113, 119, 119, 121, 122, 126, 133, 137, 140, 154, 164, 174, 177, 183, 191, 191, 193, 195, 203, 205, 208, 210, 212, 214, 216, 219, 223, 229, 231, 232, 234, 236, 243, 245, 263, 269, 272, 275, 281, 303, 318, 326, 329, 330, 330, 333, 349, 353, 361, 368, 369, 372, 385, 387], "ζ = 1/2": [43, 48, 50, 52, 58, 70, 74, 77, 78, 80, 85, 88, 89, 91, 94, 104, 108, 112, 112, 116, 120, 120, 123, 133, 134, 135, 146, 156, 160, 161, 178, 182, 188, 190, 191, 196, 201, 205, 205, 210, 212, 214, 218, 221, 224, 228, 229, 232, 232, 236, 242, 244, 262, 271, 276, 279, 282, 299, 319, 326, 328, 330, 331, 333, 350, 352, 360, 368, 369, 373, 386, 387]}, "(ζ, ζ, 0)": {"ζ = 0": [0, 0, 0, 45, 58, 74, 77, 77, 84, 84, 87, 87, 93, 96, 98, 99, 104, 104, 115, 119, 119, 120, 123, 123, 127, 138, 140, 155, 163, 176, 183, 186, 193, 193, 193, 195, 206, 206, 210, 210, 211, 213, 217, 217, 222, 231, 232, 232, 235, 235, 244, 247, 266, 268, 268, 270, 281, 306, 317, 325, 330, 330, 331, 333, 348, 354, 361, 369, 369, 371, 385, 388], "ζ = 1/3*": [48, 55, 55, 57, 58, 67, 67, 73, 78, 78, 83, 90, 90, 90, 98, 102, 102, 113, 113, 120, 120, 123, 125, 125, 140, 144, 149, 149, 155, 155, 183, 183, 187, 190, 190, 192, 202, 202, 204, 213, 213, 216, 218, 218, 222, 229, 231, 231, 235, 235, 242, 243, 260, 275, 275, 280, 291, 291, 320, 326, 329, 329, 333, 333, 351, 351, 360, 368, 371, 371, 386, 386], "ζ = 1/2": [43, 48, 50, 52, 58, 70, 74, 77, 78, 80, 85, 88, 89, 91, 94, 104, 108, 112, 112, 116, 120, 120, 123, 133, 134, 135, 146, 156, 160, 161, 178, 182, 188, 190, 191, 196, 201, 205, 205, 210, 212, 214, 218, 221, 224, 228, 229, 232, 232, 236, 242, 244, 262, 271, 276, 279, 282, 299, 319, 326, 328, 330, 331, 333, 350, 352, 360, 368, 369, 373, 386, 387]}, "(0, 0, ζ)": {"ζ = 0": [0, 0, 0, 45, 58, 76, 77, 77, 84, 84, 87, 87, 93, 96, 98, 98, 104, 104, 115, 115, 119, 119, 123, 123, 128, 138, 138, 155, 163, 178, 183, 193, 193, 193, 193, 193, 206, 206, 209, 210, 210, 217, 217, 217, 231, 231, 232, 232, 235, 235, 243, 244, 266, 268, 268, 273, 281, 281, 317, 330, 330, 331, 331, 331, 349, 354, 361, 361, 369, 369, 385, 397], "ζ = 1/4*": [34, 35, 51, 58, 60, 65, 68, 72, 79, 79, 82, 84, 84, 89, 92, 95, 96, 98, 114, 115, 119, 121, 122, 134, 134, 138, 139, 150, 161, 171, 180, 182, 191, 192, 192, 193, 207, 208, 211, 211, 212, 215, 220, 221, 224, 231, 234, 234, 236, 245, 246, 247, 263, 268, 274, 276, 280, 285, 319, 327, 330, 330, 331, 331, 354, 355, 361, 362, 367, 367, 384, 393], "ζ = 1/2": [49, 49, 58, 58, 63, 63, 66, 66, 70, 70, 75, 75, 89, 89, 95, 95, 97, 97, 117, 117, 118, 118, 119, 119, 138, 138, 139, 139, 166, 166, 183, 183, 186, 186, 188, 188, 209, 209, 210, 210, 216, 216, 217, 217, 233, 233, 236, 236, 243, 243, 248, 248, 270, 270, 273, 273, 286, 286, 322, 322, 330, 330, 330, 330, 358, 358, 363, 363, 364, 364, 386, 386]}}, "density_of_states": {"bin_width_cm-1": 20, "percent_of_modes": [0, 1, 5, 7, 9, 8, 6, 3, 4, 7, 10, 9, 4, 5, 3, 1, 8, 3, 6, 3]}, "mean_frequency_cm-1": 198, "mean_frequency_by_element_cm-1": {"Y": 130, "Cu": 138, "Sn": 149, "S": 242}, "debye_temperature_of_the_mean_frequency_K": 380, "widest_gap_cm-1": 15, "branch_groups": [{"branches": 52, "range_cm-1": [0, 248], "kinetic_energy_percent": {"S": 48, "Y": 33}}, {"branches": 6, "range_cm-1": [260, 306], "kinetic_energy_percent": {"S": 88, "Y": 10}}, {"branches": 6, "range_cm-1": [317, 333], "kinetic_energy_percent": {"S": 82, "Cu": 16}}, {"branches": 6, "range_cm-1": [348, 373], "kinetic_energy_percent": {"S": 88, "Sn": 11}}, {"branches": 2, "range_cm-1": [384, 397], "kinetic_energy_percent": {"S": 79, "Sn": 20}}], "zero_point_energy_meV_per_atom": 36.8, "vibrational_free_energy_meV_per_atom": {"50 K": 36, "100 K": 33, "200 K": 16, "298 K": -12, "600 K": -138, "1000 K": -364}, "vibrational_entropy_J_per_K_mol_atoms": {"50 K": 3.4, "100 K": 10.2, "200 K": 22.4, "298 K": 31.1, "600 K": 47.7, "1000 K": 60.2}, "isochoric_heat_capacity_J_per_K_mol_atoms": {"50 K": 6.4, "100 K": 13.8, "200 K": 20.6, "298 K": 22.8, "600 K": 24.4, "1000 K": 24.7}, "isochoric_specific_heat_at_298_K_J_per_g_K": 0.406, "mean_on_site_force_constant_N_per_m": {"Y": 109, "Cu": 107, "Sn": 242, "S": 125}, "rms_displacement_along_one_axis_at_298_K_Å": {"Y": 0.101, "Cu": 0.126, "Sn": 0.093, "S": 0.097}, "rms_displacement_along_one_axis_at_0_K_Å": {"Y": 0.043, "Cu": 0.053, "Sn": 0.038, "S": 0.052}, "rms_displacement_by_axis_at_298_K_Å": {"Y": {"c": 0.106, "perpendicular to c": 0.097}, "Cu": {"c": 0.171, "perpendicular to c": 0.096}, "Sn": {"c": 0.079, "perpendicular to c": 0.099}, "S": {"c": 0.103, "perpendicular to c": 0.094}}}, "ground_state": {"method": "r²SCAN", "program": "dft", "energy_above_hull_meV_per_atom": 15, "magnetic_order": "none"}, "notes_on_the_results": {"notes": ["The zone's boundary is listed only where a wave doubles the cell. The softest mode there has 48% of its kinetic energy on Y, 26% on S and 26% on Sn, and moves the atoms mostly perpendicular to c."]}, "run_times": {"this_property": ["r²SCAN single point (24 atoms, 72 k-points): 59 s on 4 vCPUs (AMD EPYC).", "r²SCAN single point, 109 runs: from 27 s (24 atoms, 72 k-points) to 1.8 min (48 atoms, 36 k-points) on 16 vCPUs (AMD EPYC), summing to 1.8 h.", "r²SCAN DFPT permittivity and Born charges with their ground state (24 atoms, 45 k-points, further k-points of its own for the field's response): 65 s on 16 vCPUs (AMD EPYC).", "phonopy, phonon spectrum and thermal properties from given force constants (24 atoms): 7 s on 4 vCPUs (AMD EPYC).", "phonopy, phonon density of states from given force constants (24 atoms): 3 s on 4 vCPUs (AMD EPYC).", "phonopy, phonon dispersion from given force constants (24 atoms): 3 s on 4 vCPUs (AMD EPYC).", "Together these used 29 vCPU-hours."]}}